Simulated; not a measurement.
{"formula": "MgPd5In4", "space_group": "P4/mmm", "property": "electric field gradients and quadrupole couplings", "method": {"name": "r²SCAN", "program": "dft", "known_error": "In our tests on 74 crystals, 83 quadrupole couplings of various elements lay typically 10% from the measured ones, and within 25% four times in five, though small ones can be far off."}, "notes": ["Spin–orbit coupling is left out, which can move the gradients at and beside In. In our tests it moved some heavy elements' by next to nothing, and Bi's in Bi₂Se₃ by over half."], "caution": "Some of these results are doubtful; see the notes after them.", "structure": {"cell": {"a": 3.26, "c": 16.117}, "sites": [["Mg", "1a", 0, 0, 0], ["Pd", "1d", 0.5, 0.5, 0.5], ["Pd", "2h", 0.5, 0.5, 0.0967], ["Pd", "2h", 0.5, 0.5, 0.2969], ["In", "2g", 0, 0, 0.1948], ["In", "2g", 0, 0, 0.3981]], "relaxed_in": "r²SCAN", "starting_structure": "a calculated one from the Alexandria database"}, "values": {"sites": null}, "ground_state": {"method": "r²SCAN", "program": "dft", "energy_above_hull_meV_per_atom": 25, "magnetic_order": "none"}, "notes_on_the_results": {"notes": ["The gradients are for atoms at rest. Vzz is the tensor's principal value of largest size, in 10²¹ V/m², and η its asymmetry. C_Q is the size of eQVzz/h, for ¹¹⁵In, which has spin 9/2 and Q = +772 mb (Stone, IAEA, INDC(NDS)-0833, 2021). A site's number counts its element's sites in the structure's order. None is given as a value, since a gradient at In didn't settle.", "At In1, Vzz = −1.16 along c and η = 0, so ¹¹⁵In has C_Q = 21.7 MHz and its highest NQR line at 3.62 MHz.", "The gradient at In2 didn't settle, since its Vzz of about −0.23 changes by 0.07 on a coarser mesh of k-points.", "By Löwdin's projections, In1's p orbital along the axis of Vzz holds 0.81 electrons, and the two across it 0.73 each on average. These counts move charge from anions to cations, so they compare only between sites with like neighbours, and to about 0.03 electron. In our tests an imbalance of under 0.2 electron followed the gradient poorly.", "Vzz at other sites: Mg +0.37, Pd1 +0.05, Pd2 −1.27, Pd3 −0.01. Vzz at Pd1 is unsure, since it changes much with the k-points.", "At another element's site that isn't called unsure, a coarser mesh of k-points may change the gradient by up to a quarter, or by 0.04 × 10²¹ V/m² where it is small."]}, "run_times": {"this_property": ["r²SCAN single point with electric field gradients, 2 runs (10 atoms): 11 s (1,176 k-points) and 16 s (2,352 k-points) on 16 vCPUs (AMD EPYC).", "r²SCAN single point (10 atoms, 484 k-points): 30 s on 4 vCPUs (Intel Xeon).", "Together these used 9.2 vCPU-minutes."]}}